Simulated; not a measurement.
{"formula": "Pd9Cu2Sb", "space_group": "P4/mmm", "property": "plasma frequency and Fermi velocity", "method": {"name": "r²SCAN", "program": "The DFT code and BoltzTraP2 26.3.1", "known_error": "In our tests on 28 metals, its plasma frequencies missed the measured ones by 13% in the median and were mostly too high, most of all in the magnets Fe and FeSn, at 1.7 and 2.6 times the measured."}, "notes": ["BoltzTraP2 interpolated the bands from 4908 irreducible k-points. The sums over the Fermi surface are at 300 K, without spin–orbit coupling. The plasma frequency is Drude's, unscreened. All electrons are taken to have one mean free path λ, which isn't calculated. Correlations that make electrons heavier are left out."], "values": {"plasma_frequency_eV": 3.14, "rms_fermi_velocity_1e5_m_per_s": 2.7, "resistivity_times_mean_free_path_1e-16_ohm_m2": 16.7, "lowest_plasma_frequency_eV": 2.92, "highest_plasma_frequency_eV": 3.25, "resistivity_times_mean_free_path_along_best_axis_1e-16_ohm_m2": 16.2, "resistivity_times_mean_free_path_along_worst_axis_1e-16_ohm_m2": 17.9}, "structure": {"cell": {"a": 3.979, "c": 11.25}, "sites": [["Pd", "1a", 0, 0, 0], ["Pd", "2e", 0, 0.5, 0.5], ["Pd", "2g", 0, 0, 0.3386], ["Pd", "4i", 0, 0.5, 0.1755], ["Cu", "2h", 0.5, 0.5, 0.3409], ["Sb", "1c", 0.5, 0.5, 0]], "relaxed_in": "r²SCAN", "starting_structure": "a calculated one from the Alexandria database"}, "ground_state": {"method": "r²SCAN", "program": "dft", "energy_above_hull_meV_per_atom": 38, "magnetic_order": "none"}, "notes_on_the_results": {"notes": ["The plasma frequency is 3.25 eV in the ab plane and 2.92 along c, with a root mean square of 3.14. On their own k-mesh, these sums have 0.77 states per eV and atom at the Fermi level.", "The resistivity times λ is 16.2 × 10⁻¹⁶ Ω m² in the ab plane and 17.9 along c, with a harmonic mean of 16.7."]}, "run_times": {"this_property": ["r²SCAN single point with band energies (12 atoms, 256 k-points, bands at 50 k-points): 32 s on 4 vCPUs (Intel Xeon).", "r²SCAN single point with band energies, 18 runs (12 atoms, 256 k-points): from 13 s (bands at 612 k-points) to 42 s (bands at 320 k-points) on 16 vCPUs, summing to 8.3 min.", "BoltzTraP2, band interpolation and Boltzmann transport, 5 runs (12 atoms, 9 bands): from 4 s (50 irreducible k-points) to 22 s (1,836 irreducible k-points) on 4 vCPUs (AMD EPYC), summing to 41 s.", "BoltzTraP2, band interpolation and Boltzmann transport (12 atoms, 9 bands, 4,908 irreducible k-points): 1.7 min on 32 vCPUs (Intel Xeon).", "Together these used 3.2 vCPU-hours."]}}